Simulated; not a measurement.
{"series": "F atoms in place of O in amorphous In–Ga–Zn oxides with In:Zn = 3:1", "what_changes": "Ga's share of the cations, and the rate of cooling where the members' names differ in it", "about": "These values are gathered from the members' own records, and the series may have further members that aren't given here. A pair of members is compared in the methods that have both. The methods disagree on it if two put it in opposite orders, each by more than any stated margin, and it's otherwise too close to tell if one is within that margin. Signs are counted likewise. A percentage is null where the mean size is within the margin. Agreement between methods doesn't show that they're right.", "quantities": [{"quantity": "the mean over sites of the barrier of the lowest hop found at charge +1 (F moves to another place), in eV", "methods_and_checks": ["Plane-wave PAW DFT in our DFT code, in periodic amorphous cells of about 72 metal atoms that a learned potential quenched and r²SCAN relaxed. r²SCAN found the structures, and the hybrids are single points there. DD-PBE0 has 1/ε∞ of exact exchange, and HISS is a double range-separated hybrid. Each site is an O that was chosen at random, apart from its cell's others. \"HSE06, relaxed\" is no single point, but has each structure converged again in HSE06. At each charge DFT relaxed starting structures about the site. Where a first round of those gave a form of the wanted sort, with an even number of electrons, a learned potential proposed more. The lowest form of that sort was taken, which needn't be the lowest in the cell. Where hops were searched, it then settled, step by step, into any lower minimum that it reaches with its charge kept, either over less than 0.2 eV or, if that minimum is no hop away, by a way no higher than its lowest hop. The film wasn't annealed about it. At +1 it's the ion F⁻ at the chosen O's site, or within 2.5 Å of it. At −1, r²SCAN searched for a form that traps two further electrons on metals, of which one lies within 4.2 Å of that site or of the ion. Where there is none, or the level (+1/−1) lies over the conduction edge, it's a shallow donor as far as this search shows, and any such trap is at most metastable. Its starts had the ion at or beside its site, so that form and level are for an ion that has had no time to diffuse away. Parting into a neutral vacancy and a distant ion is often lower, and is estimated apart, where both were calculated. That adds the vacancy's formation energy to that of the added ion that is its cell's lowest in r²SCAN, with no interaction or barrier. Charge 0 wasn't searched, since all three traps of one electron that we tested gave it to the band in a larger cell. A hop moves the defect by over 1.5 Å, or changes which anions are bonded to each other. It keeps its charge all the way, and in r²SCAN has a barrier back of at least 0.15 eV. Ways on which the charge leaves for a band weren't aimed at, and don't count. A move of under 2.5 Å counts only if the ion both loses a metal and gains one. Changing places with an O was hardly searched. A hop may only cross the void that it's in, and leaving that can take several times as much, so the lowest doesn't show how mobile it is. Its hops were aimed at places between the film's atoms. Most leave its own site vacant, though an O may move in. Those by way of a second vacancy, which may be far lower, weren't searched. A hop's barrier is r²SCAN's highest saddle over the start, with no zero-point energy or correction for images. Where it has several, those within 0.1 eV of that one were tested too, and some lower ones, as where its prefactor is large. Its rate adds the waiting time over any of them that lengthens the wait by a quarter or more in some method. An untested one may still be the slowest. A rate is along that one way, and counts no time in any minimum but the start. A hop's end may fall further. A single hop may be undone, so these aren't the activation energies of diffusion. A hop is a site's lowest of its sort in r²SCAN, even where the defect would sooner ionise. A site has no value where none of that sort was converged, and may have none where its search suggests a lower one, so those that have one needn't be typical. Nor has it one in a method in which the hop is shallow, with a filled level at its start or a counted saddle over the conduction edge or within 0.3 eV of it. Of a site's hops that end with the same sort of bonds among anions, only the lowest counts, and none does where a lower way was left unjoined. Two sites that lead to one form and hop count once. The methods share their sites, so they can agree on a difference that is only the sites' scatter. At 14 sites of seven such defects in two compositions, r²SCAN's search was repeated with about twice the starts and paths. Two, of F and Cl in an O's place, found lower starts and hadn't ended. Of the others' 14 lowest barriers, eight stayed within 0.05 eV, and six fell, by 3 to 23%, so a lower hop is often missed. Converged again in cells four times as large, in r²SCAN at the lower cutoff, 13 barriers moved by 0.06 eV (root mean square; 4% of their mean), and one of them by about 20%. Another, which moves 26 atoms, didn't converge there. At the same structures, 94 r²SCAN barriers, none of them O₂'s, differed in VASP by 0.05 eV (root mean square; 4% of their mean), and the oxide ion's by 9%. Against the RPA at the same structures, 131 barriers of F, Cl, N₂ and the oxide ion differed by 8% in r²SCAN, 4% in HSE06, 5% in DD-PBE0 and 14% in HISS (root mean squares, over their mean of 1.3 eV). These defects' prefactors weren't tested, and nor was the harmonic approximation. We know of no measured barrier or rate that is surely this defect's, so these values are unchecked."], "members": [{"member": "In:Ga:Zn = 3:1:1, cooled at 10 K/ps", "note": "Over 13 of 16 sites, with a standard error of about 0.20.", "r²SCAN": 1.51, "HSE06": 1.49, "DD-PBE0": 1.5, "HISS": 1.52, "HSE06, relaxed": 1.49}, {"member": "In:Ga:Zn = 3:2:1, cooled at 10 K/ps", "note": "Over 13 of 16 sites, with a standard error of about 0.14.", "r²SCAN": 1.47, "HSE06": 1.49, "DD-PBE0": 1.5, "HISS": 1.55, "HSE06, relaxed": 1.49}], "agreement": {"margin": 0.28, "all methods": {"on_each_member's_sign": {"agree": 2, "disagree": 0}, "on_each_pair's_order": {"agree": 0, "disagree": 0, "too_close_to_tell": 1}}, "HSE06 against r²SCAN": {"on_each_member's_sign": {"agree": 2, "disagree": 0}, "on_each_pair's_order": {"agree": 0, "disagree": 0, "too_close_to_tell": 1}, "mean_difference": 0.0, "mean_absolute_difference_as_percent_of_the_mean_size": 1.3, "mean_absolute_difference_in_changes_between_members_as_percent_of_their_mean_size": null}, "DD-PBE0 against r²SCAN": {"on_each_member's_sign": {"agree": 2, "disagree": 0}, "on_each_pair's_order": {"agree": 0, "disagree": 0, "too_close_to_tell": 1}, "mean_difference": 0.01, "mean_absolute_difference_as_percent_of_the_mean_size": 1.3, "mean_absolute_difference_in_changes_between_members_as_percent_of_their_mean_size": null}, "HISS against r²SCAN": {"on_each_member's_sign": {"agree": 2, "disagree": 0}, "on_each_pair's_order": {"agree": 0, "disagree": 0, "too_close_to_tell": 1}, "mean_difference": 0.045, "mean_absolute_difference_as_percent_of_the_mean_size": 3.0, "mean_absolute_difference_in_changes_between_members_as_percent_of_their_mean_size": null}, "HSE06, relaxed against r²SCAN": {"on_each_member's_sign": {"agree": 2, "disagree": 0}, "on_each_pair's_order": {"agree": 0, "disagree": 0, "too_close_to_tell": 1}, "mean_difference": 0.0, "mean_absolute_difference_as_percent_of_the_mean_size": 1.3, "mean_absolute_difference_in_changes_between_members_as_percent_of_their_mean_size": null}}}, {"quantity": "the mean over sites of log10 of the rate per second of the lowest hop found at charge +1 (F moves to another place), at 400 °C", "methods_and_checks": ["Plane-wave PAW DFT in our DFT code, in periodic amorphous cells of about 72 metal atoms that a learned potential quenched and r²SCAN relaxed. r²SCAN found the structures, and the hybrids are single points there. DD-PBE0 has 1/ε∞ of exact exchange, and HISS is a double range-separated hybrid. Each site is an O that was chosen at random, apart from its cell's others. \"HSE06, relaxed\" is no single point, but has each structure converged again in HSE06. At each charge DFT relaxed starting structures about the site. Where a first round of those gave a form of the wanted sort, with an even number of electrons, a learned potential proposed more. The lowest form of that sort was taken, which needn't be the lowest in the cell. Where hops were searched, it then settled, step by step, into any lower minimum that it reaches with its charge kept, either over less than 0.2 eV or, if that minimum is no hop away, by a way no higher than its lowest hop. The film wasn't annealed about it. At +1 it's the ion F⁻ at the chosen O's site, or within 2.5 Å of it. At −1, r²SCAN searched for a form that traps two further electrons on metals, of which one lies within 4.2 Å of that site or of the ion. Where there is none, or the level (+1/−1) lies over the conduction edge, it's a shallow donor as far as this search shows, and any such trap is at most metastable. Its starts had the ion at or beside its site, so that form and level are for an ion that has had no time to diffuse away. Parting into a neutral vacancy and a distant ion is often lower, and is estimated apart, where both were calculated. That adds the vacancy's formation energy to that of the added ion that is its cell's lowest in r²SCAN, with no interaction or barrier. Charge 0 wasn't searched, since all three traps of one electron that we tested gave it to the band in a larger cell. A hop moves the defect by over 1.5 Å, or changes which anions are bonded to each other. It keeps its charge all the way, and in r²SCAN has a barrier back of at least 0.15 eV. Ways on which the charge leaves for a band weren't aimed at, and don't count. A move of under 2.5 Å counts only if the ion both loses a metal and gains one. Changing places with an O was hardly searched. A hop may only cross the void that it's in, and leaving that can take several times as much, so the lowest doesn't show how mobile it is. Its hops were aimed at places between the film's atoms. Most leave its own site vacant, though an O may move in. Those by way of a second vacancy, which may be far lower, weren't searched. A hop's barrier is r²SCAN's highest saddle over the start, with no zero-point energy or correction for images. Where it has several, those within 0.1 eV of that one were tested too, and some lower ones, as where its prefactor is large. Its rate adds the waiting time over any of them that lengthens the wait by a quarter or more in some method. An untested one may still be the slowest. A rate is along that one way, and counts no time in any minimum but the start. A hop's end may fall further. A single hop may be undone, so these aren't the activation energies of diffusion. A hop is a site's lowest of its sort in r²SCAN, even where the defect would sooner ionise. A site has no value where none of that sort was converged, and may have none where its search suggests a lower one, so those that have one needn't be typical. Nor has it one in a method in which the hop is shallow, with a filled level at its start or a counted saddle over the conduction edge or within 0.3 eV of it. Of a site's hops that end with the same sort of bonds among anions, only the lowest counts, and none does where a lower way was left unjoined. Rates are from harmonic transition-state theory with quantum modes and no thermal expansion, times Skodje and Truhlar's tunnelling factor for a parabolic barrier. A prefactor is one saddle's rate divided by exp(−barrier/kT), so it includes the zero-point energy, which the barrier leaves out. Every method's rate has r²SCAN's prefactor, in which any other mode within 15 cm⁻¹ of zero counts as 15. Two sites that lead to one form and hop count once. The methods share their sites, so they can agree on a difference that is only the sites' scatter. At 14 sites of seven such defects in two compositions, r²SCAN's search was repeated with about twice the starts and paths. Two, of F and Cl in an O's place, found lower starts and hadn't ended. Of the others' 14 lowest barriers, eight stayed within 0.05 eV, and six fell, by 3 to 23%, so a lower hop is often missed. Converged again in cells four times as large, in r²SCAN at the lower cutoff, 13 barriers moved by 0.06 eV (root mean square; 4% of their mean), and one of them by about 20%. Another, which moves 26 atoms, didn't converge there. At the same structures, 94 r²SCAN barriers, none of them O₂'s, differed in VASP by 0.05 eV (root mean square; 4% of their mean), and the oxide ion's by 9%. Against the RPA at the same structures, 131 barriers of F, Cl, N₂ and the oxide ion differed by 8% in r²SCAN, 4% in HSE06, 5% in DD-PBE0 and 14% in HISS (root mean squares, over their mean of 1.3 eV). These defects' prefactors weren't tested, and nor was the harmonic approximation. We know of no measured barrier or rate that is surely this defect's, so these values are unchecked."], "members": [{"member": "In:Ga:Zn = 3:1:1, cooled at 10 K/ps", "note": "Over 12 of 16 sites, with a standard error of about 1.42. Those that have it needn't be typical.", "r²SCAN": 1.9, "HSE06": 2.1, "DD-PBE0": 2.1, "HISS": 2.0, "HSE06, relaxed": 2.1}, {"member": "In:Ga:Zn = 3:2:1, cooled at 10 K/ps", "note": "Over 13 of 16 sites, with a standard error of about 0.94.", "r²SCAN": 2.0, "HSE06": 1.8, "DD-PBE0": 1.8, "HISS": 1.3, "HSE06, relaxed": 1.8}], "agreement": {"margin": 2.01, "all methods": {"on_each_member's_sign": {"agree": 0, "disagree": 0, "too_close_to_tell": 2}, "on_each_pair's_order": {"agree": 0, "disagree": 0, "too_close_to_tell": 1}}, "HSE06 against r²SCAN": {"on_each_member's_sign": {"agree": 0, "disagree": 0, "too_close_to_tell": 2}, "on_each_pair's_order": {"agree": 0, "disagree": 0, "too_close_to_tell": 1}, "mean_difference": 0.0, "mean_absolute_difference_as_percent_of_the_mean_size": null, "mean_absolute_difference_in_changes_between_members_as_percent_of_their_mean_size": null}, "DD-PBE0 against r²SCAN": {"on_each_member's_sign": {"agree": 0, "disagree": 0, "too_close_to_tell": 2}, "on_each_pair's_order": {"agree": 0, "disagree": 0, "too_close_to_tell": 1}, "mean_difference": 0.0, "mean_absolute_difference_as_percent_of_the_mean_size": null, "mean_absolute_difference_in_changes_between_members_as_percent_of_their_mean_size": null}, "HISS against r²SCAN": {"on_each_member's_sign": {"agree": 0, "disagree": 0, "too_close_to_tell": 2}, "on_each_pair's_order": {"agree": 0, "disagree": 0, "too_close_to_tell": 1}, "mean_difference": -0.3, "mean_absolute_difference_as_percent_of_the_mean_size": null, "mean_absolute_difference_in_changes_between_members_as_percent_of_their_mean_size": null}, "HSE06, relaxed against r²SCAN": {"on_each_member's_sign": {"agree": 0, "disagree": 0, "too_close_to_tell": 2}, "on_each_pair's_order": {"agree": 0, "disagree": 0, "too_close_to_tell": 1}, "mean_difference": 0.0, "mean_absolute_difference_as_percent_of_the_mean_size": null, "mean_absolute_difference_in_changes_between_members_as_percent_of_their_mean_size": null}}}, {"quantity": "the mean over sites of the level (+1/−1) from the conduction edge, in eV", "methods_and_checks": ["Plane-wave PAW DFT in our DFT code, in periodic amorphous cells of about 72 metal atoms that a learned potential quenched and r²SCAN relaxed. r²SCAN found the structures, and the hybrids are single points there. DD-PBE0 has 1/ε∞ of exact exchange, and HISS is a double range-separated hybrid. Each site is an O that was chosen at random, apart from its cell's others. \"HSE06, relaxed\" is no single point, but has each structure converged again in HSE06. At each charge DFT relaxed starting structures about the site. Where a first round of those gave a form of the wanted sort, with an even number of electrons, a learned potential proposed more. The lowest form of that sort was taken, which needn't be the lowest in the cell. Where hops were searched, it then settled, step by step, into any lower minimum that it reaches with its charge kept, either over less than 0.2 eV or, if that minimum is no hop away, by a way no higher than its lowest hop. The film wasn't annealed about it. At +1 it's the ion F⁻ at the chosen O's site, or within 2.5 Å of it. At −1, r²SCAN searched for a form that traps two further electrons on metals, of which one lies within 4.2 Å of that site or of the ion. Where there is none, or the level (+1/−1) lies over the conduction edge, it's a shallow donor as far as this search shows, and any such trap is at most metastable. Its starts had the ion at or beside its site, so that form and level are for an ion that has had no time to diffuse away. Parting into a neutral vacancy and a distant ion is often lower, and is estimated apart, where both were calculated. That adds the vacancy's formation energy to that of the added ion that is its cell's lowest in r²SCAN, with no interaction or barrier. Charge 0 wasn't searched, since all three traps of one electron that we tested gave it to the band in a larger cell. A formation energy has the Fermi level at the same method's conduction edge, counts F from ½F₂ and O from ½O₂ at rest, and has Kumagai and Oba's correction for a charge's images. A level (q/q′) is the Fermi level at which those charges' lowest forms tie. Unless they say otherwise, levels are counted from the same method's conduction edge in the perfect cell, with its atoms at rest, so a positive one is in the band. The valence edge is that cell's highest filled level, and a level under it means that the holes would rather be in the band. Two charges' forms may lie at different places, and what is calculated from both then includes the energy of that move. A site that has no such form, as one that traps nothing, has no value. Two sites that lead to one form count once. The methods share their sites, so they can agree on a difference that is only the sites' scatter. At 30 sites of ten such defects in three compositions, r²SCAN's search was repeated with up to twice the starts and other random shakes. Of their 55 forms, 51 kept their energy within 0.05 eV. The other four differed by 0.3 to 0.5 eV (20 to 35% of r²SCAN's mean gap), two each way, so a search can miss a lower form. The two that fell were among the five traps beside F or Cl, so the level (+1/−1) may well be too high, there by 0.15 eV. In cells four times as large, relaxed again in r²SCAN at the lower cutoff and with no new search, 55 formation energies moved by 0.13 eV, and 39 levels by 0.12 (root mean squares; both about 9% of that gap). Those of charged added O, of two holes and of two trapped electrons moved by up to 0.5. At the same structures, 16 r²SCAN levels differed in VASP by 0.04 eV, and 47 formation energies by 0.08 (root mean squares; 3 and 6% of that gap). From each method's conduction edge, 27 two-electron levels of added O, and of N, F or Cl in an O's place, lay on average 0.60 eV higher in r²SCAN than in the RPA with G₀W₀'s edge, and 0.42 higher in HSE06 (20 and 14% of G₀W₀'s gap). DD-PBE0's and HISS's differed from the RPA's by 2 and 4% of it (root mean squares). No energy or level of this defect in an amorphous film was compared with a measurement, so those and their trends with composition are unchecked. In crystals, the enthalpies of making ZnF₂ and GaF₃ from their metals' oxides and F₂, with O₂ given off, were compared with measured ones, at 298 K and with r²SCAN's harmonic modes. HSE06's were 2.5% off (0.05 eV for each F; a root mean square), within our bar of 0.2 eV, r²SCAN's and DD-PBE0's 3%, and HISS's 6%. In crystalline In₂O₃ and ZnO, r²SCAN's search found no form that traps further electrons. That agrees with measured films of In₂O₃ and (Mg,Zn)O, in which F is a shallow donor, though most of their F gives no carrier. HSE06's gap of amorphous InGaZnO₄ is 21% under measured ones, and DD-PBE0's and HISS's are 8 to 9% over."], "members": [{"member": "In:Ga:Zn = 3:1:1, cooled at 10 K/ps", "note": "Over 13 of 16 sites, with a standard error of about 0.09. It leaves out the 3 at which r²SCAN found no trap. At 11 of the 13 the trap is shallow in r²SCAN, and a larger cell may not hold it. Hops were searched at 16 sites, which lets a form settle lower.", "r²SCAN": 1.21, "HSE06": 1.07, "DD-PBE0": 0.74, "HISS": 0.83, "HSE06, relaxed": 1.02}, {"member": "In:Ga:Zn = 3:2:1, cooled at 10 K/ps", "note": "Over 16 of 16 sites, with a standard error of about 0.08. At 11 of the 16 the trap is shallow in r²SCAN, and a larger cell may not hold it. Hops were searched at 16 sites, which lets a form settle lower.", "r²SCAN": 1.03, "HSE06": 0.87, "DD-PBE0": 0.52, "HISS": 0.61}], "agreement": {"margin": 0.13, "all methods": {"on_each_member's_sign": {"agree": 2, "disagree": 0}, "on_each_pair's_order": {"agree": 1, "disagree": 0}}, "HSE06 against r²SCAN": {"on_each_member's_sign": {"agree": 2, "disagree": 0}, "on_each_pair's_order": {"agree": 1, "disagree": 0}, "mean_difference": -0.15, "mean_absolute_difference_as_percent_of_the_mean_size": 13.4, "mean_absolute_difference_in_changes_between_members_as_percent_of_their_mean_size": 11.1}, "DD-PBE0 against r²SCAN": {"on_each_member's_sign": {"agree": 2, "disagree": 0}, "on_each_pair's_order": {"agree": 1, "disagree": 0}, "mean_difference": -0.49, "mean_absolute_difference_as_percent_of_the_mean_size": 43.7, "mean_absolute_difference_in_changes_between_members_as_percent_of_their_mean_size": 22.2}, "HISS against r²SCAN": {"on_each_member's_sign": {"agree": 2, "disagree": 0}, "on_each_pair's_order": {"agree": 1, "disagree": 0}, "mean_difference": -0.4, "mean_absolute_difference_as_percent_of_the_mean_size": 35.7, "mean_absolute_difference_in_changes_between_members_as_percent_of_their_mean_size": 22.2}}}, {"quantity": "the mean over sites of the formation energy at charge +1, in eV", "methods_and_checks": ["Plane-wave PAW DFT in our DFT code, in periodic amorphous cells of about 72 metal atoms that a learned potential quenched and r²SCAN relaxed. r²SCAN found the structures, and the hybrids are single points there. DD-PBE0 has 1/ε∞ of exact exchange, and HISS is a double range-separated hybrid. Each site is an O that was chosen at random, apart from its cell's others. \"HSE06, relaxed\" is no single point, but has each structure converged again in HSE06. At each charge DFT relaxed starting structures about the site. Where a first round of those gave a form of the wanted sort, with an even number of electrons, a learned potential proposed more. The lowest form of that sort was taken, which needn't be the lowest in the cell. Where hops were searched, it then settled, step by step, into any lower minimum that it reaches with its charge kept, either over less than 0.2 eV or, if that minimum is no hop away, by a way no higher than its lowest hop. The film wasn't annealed about it. At +1 it's the ion F⁻ at the chosen O's site, or within 2.5 Å of it. At −1, r²SCAN searched for a form that traps two further electrons on metals, of which one lies within 4.2 Å of that site or of the ion. Where there is none, or the level (+1/−1) lies over the conduction edge, it's a shallow donor as far as this search shows, and any such trap is at most metastable. Its starts had the ion at or beside its site, so that form and level are for an ion that has had no time to diffuse away. Parting into a neutral vacancy and a distant ion is often lower, and is estimated apart, where both were calculated. That adds the vacancy's formation energy to that of the added ion that is its cell's lowest in r²SCAN, with no interaction or barrier. Charge 0 wasn't searched, since all three traps of one electron that we tested gave it to the band in a larger cell. A formation energy has the Fermi level at the same method's conduction edge, counts F from ½F₂ and O from ½O₂ at rest, and has Kumagai and Oba's correction for a charge's images. A level (q/q′) is the Fermi level at which those charges' lowest forms tie. Unless they say otherwise, levels are counted from the same method's conduction edge in the perfect cell, with its atoms at rest, so a positive one is in the band. The valence edge is that cell's highest filled level, and a level under it means that the holes would rather be in the band. Two charges' forms may lie at different places, and what is calculated from both then includes the energy of that move. A site that has no such form, as one that traps nothing, has no value. Two sites that lead to one form count once. The methods share their sites, so they can agree on a difference that is only the sites' scatter. At 30 sites of ten such defects in three compositions, r²SCAN's search was repeated with up to twice the starts and other random shakes. Of their 55 forms, 51 kept their energy within 0.05 eV. The other four differed by 0.3 to 0.5 eV (20 to 35% of r²SCAN's mean gap), two each way, so a search can miss a lower form. The two that fell were among the five traps beside F or Cl, so the level (+1/−1) may well be too high, there by 0.15 eV. In cells four times as large, relaxed again in r²SCAN at the lower cutoff and with no new search, 55 formation energies moved by 0.13 eV, and 39 levels by 0.12 (root mean squares; both about 9% of that gap). Those of charged added O, of two holes and of two trapped electrons moved by up to 0.5. At the same structures, 16 r²SCAN levels differed in VASP by 0.04 eV, and 47 formation energies by 0.08 (root mean squares; 3 and 6% of that gap). From each method's conduction edge, 27 two-electron levels of added O, and of N, F or Cl in an O's place, lay on average 0.60 eV higher in r²SCAN than in the RPA with G₀W₀'s edge, and 0.42 higher in HSE06 (20 and 14% of G₀W₀'s gap). DD-PBE0's and HISS's differed from the RPA's by 2 and 4% of it (root mean squares). No energy or level of this defect in an amorphous film was compared with a measurement, so those and their trends with composition are unchecked. In crystals, the enthalpies of making ZnF₂ and GaF₃ from their metals' oxides and F₂, with O₂ given off, were compared with measured ones, at 298 K and with r²SCAN's harmonic modes. HSE06's were 2.5% off (0.05 eV for each F; a root mean square), within our bar of 0.2 eV, r²SCAN's and DD-PBE0's 3%, and HISS's 6%. In crystalline In₂O₃ and ZnO, r²SCAN's search found no form that traps further electrons. That agrees with measured films of In₂O₃ and (Mg,Zn)O, in which F is a shallow donor, though most of their F gives no carrier. HSE06's gap of amorphous InGaZnO₄ is 21% under measured ones, and DD-PBE0's and HISS's are 8 to 9% over."], "members": [{"member": "In:Ga:Zn = 3:1:1, cooled at 10 K/ps", "note": "Over 16 of 16 sites, with a standard error of about 0.09. At 3 of the 16 sites r²SCAN found no trap for further electrons at the defect. Hops were searched at 16 sites, which lets a form settle lower.", "r²SCAN": -1.55, "HSE06": -1.38, "DD-PBE0": -1.05, "HISS": -1.06, "HSE06, relaxed": -1.35}, {"member": "In:Ga:Zn = 3:2:1, cooled at 10 K/ps", "note": "Over 15 of 16 sites, with a standard error of about 0.07. Hops were searched at 16 sites, which lets a form settle lower.", "r²SCAN": -1.17, "HSE06": -1.0, "DD-PBE0": -0.65, "HISS": -0.68, "HSE06, relaxed": -0.95}], "agreement": {"margin": 0.13, "all methods": {"on_each_member's_sign": {"agree": 2, "disagree": 0}, "on_each_pair's_order": {"agree": 1, "disagree": 0}}, "HSE06 against r²SCAN": {"on_each_member's_sign": {"agree": 2, "disagree": 0}, "on_each_pair's_order": {"agree": 1, "disagree": 0}, "mean_difference": 0.17, "mean_absolute_difference_as_percent_of_the_mean_size": 12.5, "mean_absolute_difference_in_changes_between_members_as_percent_of_their_mean_size": 0.0}, "DD-PBE0 against r²SCAN": {"on_each_member's_sign": {"agree": 2, "disagree": 0}, "on_each_pair's_order": {"agree": 1, "disagree": 0}, "mean_difference": 0.51, "mean_absolute_difference_as_percent_of_the_mean_size": 37.5, "mean_absolute_difference_in_changes_between_members_as_percent_of_their_mean_size": 5.3}, "HISS against r²SCAN": {"on_each_member's_sign": {"agree": 2, "disagree": 0}, "on_each_pair's_order": {"agree": 1, "disagree": 0}, "mean_difference": 0.49, "mean_absolute_difference_as_percent_of_the_mean_size": 36.0, "mean_absolute_difference_in_changes_between_members_as_percent_of_their_mean_size": 0.0}, "HSE06, relaxed against r²SCAN": {"on_each_member's_sign": {"agree": 2, "disagree": 0}, "on_each_pair's_order": {"agree": 1, "disagree": 0}, "mean_difference": 0.21, "mean_absolute_difference_as_percent_of_the_mean_size": 15.4, "mean_absolute_difference_in_changes_between_members_as_percent_of_their_mean_size": 5.3}}}, {"quantity": "the mean over sites of the formation energy at charge −1, in eV", "methods_and_checks": ["Plane-wave PAW DFT in our DFT code, in periodic amorphous cells of about 72 metal atoms that a learned potential quenched and r²SCAN relaxed. r²SCAN found the structures, and the hybrids are single points there. DD-PBE0 has 1/ε∞ of exact exchange, and HISS is a double range-separated hybrid. Each site is an O that was chosen at random, apart from its cell's others. \"HSE06, relaxed\" is no single point, but has each structure converged again in HSE06. At each charge DFT relaxed starting structures about the site. Where a first round of those gave a form of the wanted sort, with an even number of electrons, a learned potential proposed more. The lowest form of that sort was taken, which needn't be the lowest in the cell. Where hops were searched, it then settled, step by step, into any lower minimum that it reaches with its charge kept, either over less than 0.2 eV or, if that minimum is no hop away, by a way no higher than its lowest hop. The film wasn't annealed about it. At +1 it's the ion F⁻ at the chosen O's site, or within 2.5 Å of it. At −1, r²SCAN searched for a form that traps two further electrons on metals, of which one lies within 4.2 Å of that site or of the ion. Where there is none, or the level (+1/−1) lies over the conduction edge, it's a shallow donor as far as this search shows, and any such trap is at most metastable. Its starts had the ion at or beside its site, so that form and level are for an ion that has had no time to diffuse away. Parting into a neutral vacancy and a distant ion is often lower, and is estimated apart, where both were calculated. That adds the vacancy's formation energy to that of the added ion that is its cell's lowest in r²SCAN, with no interaction or barrier. Charge 0 wasn't searched, since all three traps of one electron that we tested gave it to the band in a larger cell. A formation energy has the Fermi level at the same method's conduction edge, counts F from ½F₂ and O from ½O₂ at rest, and has Kumagai and Oba's correction for a charge's images. A level (q/q′) is the Fermi level at which those charges' lowest forms tie. Unless they say otherwise, levels are counted from the same method's conduction edge in the perfect cell, with its atoms at rest, so a positive one is in the band. The valence edge is that cell's highest filled level, and a level under it means that the holes would rather be in the band. Two charges' forms may lie at different places, and what is calculated from both then includes the energy of that move. A site that has no such form, as one that traps nothing, has no value. Two sites that lead to one form count once. The methods share their sites, so they can agree on a difference that is only the sites' scatter. At 30 sites of ten such defects in three compositions, r²SCAN's search was repeated with up to twice the starts and other random shakes. Of their 55 forms, 51 kept their energy within 0.05 eV. The other four differed by 0.3 to 0.5 eV (20 to 35% of r²SCAN's mean gap), two each way, so a search can miss a lower form. The two that fell were among the five traps beside F or Cl, so the level (+1/−1) may well be too high, there by 0.15 eV. In cells four times as large, relaxed again in r²SCAN at the lower cutoff and with no new search, 55 formation energies moved by 0.13 eV, and 39 levels by 0.12 (root mean squares; both about 9% of that gap). Those of charged added O, of two holes and of two trapped electrons moved by up to 0.5. At the same structures, 16 r²SCAN levels differed in VASP by 0.04 eV, and 47 formation energies by 0.08 (root mean squares; 3 and 6% of that gap). From each method's conduction edge, 27 two-electron levels of added O, and of N, F or Cl in an O's place, lay on average 0.60 eV higher in r²SCAN than in the RPA with G₀W₀'s edge, and 0.42 higher in HSE06 (20 and 14% of G₀W₀'s gap). DD-PBE0's and HISS's differed from the RPA's by 2 and 4% of it (root mean squares). No energy or level of this defect in an amorphous film was compared with a measurement, so those and their trends with composition are unchecked. In crystals, the enthalpies of making ZnF₂ and GaF₃ from their metals' oxides and F₂, with O₂ given off, were compared with measured ones, at 298 K and with r²SCAN's harmonic modes. HSE06's were 2.5% off (0.05 eV for each F; a root mean square), within our bar of 0.2 eV, r²SCAN's and DD-PBE0's 3%, and HISS's 6%. In crystalline In₂O₃ and ZnO, r²SCAN's search found no form that traps further electrons. That agrees with measured films of In₂O₃ and (Mg,Zn)O, in which F is a shallow donor, though most of their F gives no carrier. HSE06's gap of amorphous InGaZnO₄ is 21% under measured ones, and DD-PBE0's and HISS's are 8 to 9% over."], "members": [{"member": "In:Ga:Zn = 3:1:1, cooled at 10 K/ps", "note": "Over 13 of 16 sites, with a standard error of about 0.18. At 3 of the 16 sites r²SCAN found no trap for further electrons at the defect. At 11 of the 13 the trap is shallow in r²SCAN, and a larger cell may not hold it. Hops were searched at 16 sites, which lets a form settle lower.", "r²SCAN": 0.82, "HSE06": 0.69, "DD-PBE0": 0.37, "HISS": 0.53, "HSE06, relaxed": 0.64}, {"member": "In:Ga:Zn = 3:2:1, cooled at 10 K/ps", "note": "Over 13 of 16 sites, with a standard error of about 0.16. At 8 of the 13 the trap is shallow in r²SCAN, and a larger cell may not hold it. Hops were searched at 16 sites, which lets a form settle lower.", "r²SCAN": 0.76, "HSE06": 0.6, "DD-PBE0": 0.25, "HISS": 0.38, "HSE06, relaxed": 0.56}], "agreement": {"margin": 0.25, "all methods": {"on_each_member's_sign": {"agree": 1, "disagree": 0, "too_close_to_tell": 1}, "on_each_pair's_order": {"agree": 0, "disagree": 0, "too_close_to_tell": 1}}, "HSE06 against r²SCAN": {"on_each_member's_sign": {"agree": 2, "disagree": 0}, "on_each_pair's_order": {"agree": 0, "disagree": 0, "too_close_to_tell": 1}, "mean_difference": -0.145, "mean_absolute_difference_as_percent_of_the_mean_size": 18.4, "mean_absolute_difference_in_changes_between_members_as_percent_of_their_mean_size": null}, "DD-PBE0 against r²SCAN": {"on_each_member's_sign": {"agree": 1, "disagree": 0, "too_close_to_tell": 1}, "on_each_pair's_order": {"agree": 0, "disagree": 0, "too_close_to_tell": 1}, "mean_difference": -0.48, "mean_absolute_difference_as_percent_of_the_mean_size": 60.8, "mean_absolute_difference_in_changes_between_members_as_percent_of_their_mean_size": null}, "HISS against r²SCAN": {"on_each_member's_sign": {"agree": 2, "disagree": 0}, "on_each_pair's_order": {"agree": 0, "disagree": 0, "too_close_to_tell": 1}, "mean_difference": -0.335, "mean_absolute_difference_as_percent_of_the_mean_size": 42.4, "mean_absolute_difference_in_changes_between_members_as_percent_of_their_mean_size": null}, "HSE06, relaxed against r²SCAN": {"on_each_member's_sign": {"agree": 2, "disagree": 0}, "on_each_pair's_order": {"agree": 0, "disagree": 0, "too_close_to_tell": 1}, "mean_difference": -0.19, "mean_absolute_difference_as_percent_of_the_mean_size": 24.1, "mean_absolute_difference_in_changes_between_members_as_percent_of_their_mean_size": null}}}, {"quantity": "the mean over sites of the Fermi level at which the ion at charge +1 would take two electrons and part into a neutral vacancy and a distant ion, from the conduction edge, in eV", "methods_and_checks": ["Plane-wave PAW DFT in our DFT code, in periodic amorphous cells of about 72 metal atoms that a learned potential quenched and r²SCAN relaxed. r²SCAN found the structures, and the hybrids are single points there. DD-PBE0 has 1/ε∞ of exact exchange, and HISS is a double range-separated hybrid. Each site is an O that was chosen at random, apart from its cell's others. \"HSE06, relaxed\" is no single point, but has each structure converged again in HSE06. At each charge DFT relaxed starting structures about the site. Where a first round of those gave a form of the wanted sort, with an even number of electrons, a learned potential proposed more. The lowest form of that sort was taken, which needn't be the lowest in the cell. Where hops were searched, it then settled, step by step, into any lower minimum that it reaches with its charge kept, either over less than 0.2 eV or, if that minimum is no hop away, by a way no higher than its lowest hop. The film wasn't annealed about it. At +1 it's the ion F⁻ at the chosen O's site, or within 2.5 Å of it. At −1, r²SCAN searched for a form that traps two further electrons on metals, of which one lies within 4.2 Å of that site or of the ion. Where there is none, or the level (+1/−1) lies over the conduction edge, it's a shallow donor as far as this search shows, and any such trap is at most metastable. Its starts had the ion at or beside its site, so that form and level are for an ion that has had no time to diffuse away. Parting into a neutral vacancy and a distant ion is often lower, and is estimated apart, where both were calculated. That adds the vacancy's formation energy to that of the added ion that is its cell's lowest in r²SCAN, with no interaction or barrier. Charge 0 wasn't searched, since all three traps of one electron that we tested gave it to the band in a larger cell. A formation energy has the Fermi level at the same method's conduction edge, counts F from ½F₂ and O from ½O₂ at rest, and has Kumagai and Oba's correction for a charge's images. A level (q/q′) is the Fermi level at which those charges' lowest forms tie. Unless they say otherwise, levels are counted from the same method's conduction edge in the perfect cell, with its atoms at rest, so a positive one is in the band. The valence edge is that cell's highest filled level, and a level under it means that the holes would rather be in the band. Two charges' forms may lie at different places, and what is calculated from both then includes the energy of that move. A site that has no such form, as one that traps nothing, has no value. Two sites that lead to one form count once. The methods share their sites, so they can agree on a difference that is only the sites' scatter. At 30 sites of ten such defects in three compositions, r²SCAN's search was repeated with up to twice the starts and other random shakes. Of their 55 forms, 51 kept their energy within 0.05 eV. The other four differed by 0.3 to 0.5 eV (20 to 35% of r²SCAN's mean gap), two each way, so a search can miss a lower form. The two that fell were among the five traps beside F or Cl, so the level (+1/−1) may well be too high, there by 0.15 eV. In cells four times as large, relaxed again in r²SCAN at the lower cutoff and with no new search, 55 formation energies moved by 0.13 eV, and 39 levels by 0.12 (root mean squares; both about 9% of that gap). Those of charged added O, of two holes and of two trapped electrons moved by up to 0.5. At the same structures, 16 r²SCAN levels differed in VASP by 0.04 eV, and 47 formation energies by 0.08 (root mean squares; 3 and 6% of that gap). From each method's conduction edge, 27 two-electron levels of added O, and of N, F or Cl in an O's place, lay on average 0.60 eV higher in r²SCAN than in the RPA with G₀W₀'s edge, and 0.42 higher in HSE06 (20 and 14% of G₀W₀'s gap). DD-PBE0's and HISS's differed from the RPA's by 2 and 4% of it (root mean squares). No energy or level of this defect in an amorphous film was compared with a measurement, so those and their trends with composition are unchecked. In crystals, the enthalpies of making ZnF₂ and GaF₃ from their metals' oxides and F₂, with O₂ given off, were compared with measured ones, at 298 K and with r²SCAN's harmonic modes. HSE06's were 2.5% off (0.05 eV for each F; a root mean square), within our bar of 0.2 eV, r²SCAN's and DD-PBE0's 3%, and HISS's 6%. In crystalline In₂O₃ and ZnO, r²SCAN's search found no form that traps further electrons. That agrees with measured films of In₂O₃ and (Mg,Zn)O, in which F is a shallow donor, though most of their F gives no carrier. HSE06's gap of amorphous InGaZnO₄ is 21% under measured ones, and DD-PBE0's and HISS's are 8 to 9% over."], "members": [{"member": "In:Ga:Zn = 3:1:1, cooled at 10 K/ps", "note": "Over 13 of 16 sites, with a standard error of about 0.09. At 5 of the 13 the vacancy is shallow in r²SCAN. Hops were searched at 16 sites, which lets a form settle lower.", "r²SCAN": 1.05, "HSE06": 0.87, "DD-PBE0": 0.54, "HISS": 0.58, "HSE06, relaxed": 0.82}, {"member": "In:Ga:Zn = 3:2:1, cooled at 10 K/ps", "note": "Over 15 of 16 sites, with a standard error of about 0.04. At 2 of the 15 the vacancy is shallow in r²SCAN. Hops were searched at 16 sites, which lets a form settle lower.", "r²SCAN": 0.87, "HSE06": 0.7, "DD-PBE0": 0.35, "HISS": 0.44, "HSE06, relaxed": 0.66}], "agreement": {"margin": 0.13, "all methods": {"on_each_member's_sign": {"agree": 2, "disagree": 0}, "on_each_pair's_order": {"agree": 1, "disagree": 0}}, "HSE06 against r²SCAN": {"on_each_member's_sign": {"agree": 2, "disagree": 0}, "on_each_pair's_order": {"agree": 1, "disagree": 0}, "mean_difference": -0.175, "mean_absolute_difference_as_percent_of_the_mean_size": 18.2, "mean_absolute_difference_in_changes_between_members_as_percent_of_their_mean_size": 5.6}, "DD-PBE0 against r²SCAN": {"on_each_member's_sign": {"agree": 2, "disagree": 0}, "on_each_pair's_order": {"agree": 1, "disagree": 0}, "mean_difference": -0.515, "mean_absolute_difference_as_percent_of_the_mean_size": 53.6, "mean_absolute_difference_in_changes_between_members_as_percent_of_their_mean_size": 5.6}, "HISS against r²SCAN": {"on_each_member's_sign": {"agree": 2, "disagree": 0}, "on_each_pair's_order": {"agree": 1, "disagree": 0}, "mean_difference": -0.45, "mean_absolute_difference_as_percent_of_the_mean_size": 46.9, "mean_absolute_difference_in_changes_between_members_as_percent_of_their_mean_size": 22.2}, "HSE06, relaxed against r²SCAN": {"on_each_member's_sign": {"agree": 2, "disagree": 0}, "on_each_pair's_order": {"agree": 1, "disagree": 0}, "mean_difference": -0.22, "mean_absolute_difference_as_percent_of_the_mean_size": 22.9, "mean_absolute_difference_in_changes_between_members_as_percent_of_their_mean_size": 11.1}}}, {"quantity": "the mean over sites of the energy of filling the same site's vacancy from ½F₂, from charge 0 to +1, with electrons at the conduction edge, in eV", "methods_and_checks": ["Plane-wave PAW DFT in our DFT code, in periodic amorphous cells of about 72 metal atoms that a learned potential quenched and r²SCAN relaxed. r²SCAN found the structures, and the hybrids are single points there. DD-PBE0 has 1/ε∞ of exact exchange, and HISS is a double range-separated hybrid. Each site is an O that was chosen at random, apart from its cell's others. \"HSE06, relaxed\" is no single point, but has each structure converged again in HSE06. At each charge DFT relaxed starting structures about the site. Where a first round of those gave a form of the wanted sort, with an even number of electrons, a learned potential proposed more. The lowest form of that sort was taken, which needn't be the lowest in the cell. Where hops were searched, it then settled, step by step, into any lower minimum that it reaches with its charge kept, either over less than 0.2 eV or, if that minimum is no hop away, by a way no higher than its lowest hop. The film wasn't annealed about it. At +1 it's the ion F⁻ at the chosen O's site, or within 2.5 Å of it. At −1, r²SCAN searched for a form that traps two further electrons on metals, of which one lies within 4.2 Å of that site or of the ion. Where there is none, or the level (+1/−1) lies over the conduction edge, it's a shallow donor as far as this search shows, and any such trap is at most metastable. Its starts had the ion at or beside its site, so that form and level are for an ion that has had no time to diffuse away. Parting into a neutral vacancy and a distant ion is often lower, and is estimated apart, where both were calculated. That adds the vacancy's formation energy to that of the added ion that is its cell's lowest in r²SCAN, with no interaction or barrier. Charge 0 wasn't searched, since all three traps of one electron that we tested gave it to the band in a larger cell. A formation energy has the Fermi level at the same method's conduction edge, counts F from ½F₂ and O from ½O₂ at rest, and has Kumagai and Oba's correction for a charge's images. A level (q/q′) is the Fermi level at which those charges' lowest forms tie. Unless they say otherwise, levels are counted from the same method's conduction edge in the perfect cell, with its atoms at rest, so a positive one is in the band. The valence edge is that cell's highest filled level, and a level under it means that the holes would rather be in the band. Two charges' forms may lie at different places, and what is calculated from both then includes the energy of that move. A site that has no such form, as one that traps nothing, has no value. Two sites that lead to one form count once. The methods share their sites, so they can agree on a difference that is only the sites' scatter. At 30 sites of ten such defects in three compositions, r²SCAN's search was repeated with up to twice the starts and other random shakes. Of their 55 forms, 51 kept their energy within 0.05 eV. The other four differed by 0.3 to 0.5 eV (20 to 35% of r²SCAN's mean gap), two each way, so a search can miss a lower form. The two that fell were among the five traps beside F or Cl, so the level (+1/−1) may well be too high, there by 0.15 eV. In cells four times as large, relaxed again in r²SCAN at the lower cutoff and with no new search, 55 formation energies moved by 0.13 eV, and 39 levels by 0.12 (root mean squares; both about 9% of that gap). Those of charged added O, of two holes and of two trapped electrons moved by up to 0.5. At the same structures, 16 r²SCAN levels differed in VASP by 0.04 eV, and 47 formation energies by 0.08 (root mean squares; 3 and 6% of that gap). From each method's conduction edge, 27 two-electron levels of added O, and of N, F or Cl in an O's place, lay on average 0.60 eV higher in r²SCAN than in the RPA with G₀W₀'s edge, and 0.42 higher in HSE06 (20 and 14% of G₀W₀'s gap). DD-PBE0's and HISS's differed from the RPA's by 2 and 4% of it (root mean squares). No energy or level of this defect in an amorphous film was compared with a measurement, so those and their trends with composition are unchecked. In crystals, the enthalpies of making ZnF₂ and GaF₃ from their metals' oxides and F₂, with O₂ given off, were compared with measured ones, at 298 K and with r²SCAN's harmonic modes. HSE06's were 2.5% off (0.05 eV for each F; a root mean square), within our bar of 0.2 eV, r²SCAN's and DD-PBE0's 3%, and HISS's 6%. In crystalline In₂O₃ and ZnO, r²SCAN's search found no form that traps further electrons. That agrees with measured films of In₂O₃ and (Mg,Zn)O, in which F is a shallow donor, though most of their F gives no carrier. HSE06's gap of amorphous InGaZnO₄ is 21% under measured ones, and DD-PBE0's and HISS's are 8 to 9% over."], "members": [{"member": "In:Ga:Zn = 3:1:1, cooled at 10 K/ps", "note": "Over 12 of 16 sites, with a standard error of about 0.17. Those that have it needn't be typical. Hops were searched at 16 sites, which lets a form settle lower.", "r²SCAN": -5.17, "HSE06": -4.75, "DD-PBE0": -4.46, "HISS": -4.85, "HSE06, relaxed": -4.69}, {"member": "In:Ga:Zn = 3:2:1, cooled at 10 K/ps", "note": "Over 15 of 16 sites, with a standard error of about 0.09. Hops were searched at 16 sites, which lets a form settle lower.", "r²SCAN": -4.94, "HSE06": -4.57, "DD-PBE0": -4.27, "HISS": -4.72, "HSE06, relaxed": -4.52}], "agreement": {"margin": 0.25, "all methods": {"on_each_member's_sign": {"agree": 2, "disagree": 0}, "on_each_pair's_order": {"agree": 0, "disagree": 0, "too_close_to_tell": 1}}, "HSE06 against r²SCAN": {"on_each_member's_sign": {"agree": 2, "disagree": 0}, "on_each_pair's_order": {"agree": 0, "disagree": 0, "too_close_to_tell": 1}, "mean_difference": 0.395, "mean_absolute_difference_as_percent_of_the_mean_size": 7.8, "mean_absolute_difference_in_changes_between_members_as_percent_of_their_mean_size": null}, "DD-PBE0 against r²SCAN": {"on_each_member's_sign": {"agree": 2, "disagree": 0}, "on_each_pair's_order": {"agree": 0, "disagree": 0, "too_close_to_tell": 1}, "mean_difference": 0.69, "mean_absolute_difference_as_percent_of_the_mean_size": 13.6, "mean_absolute_difference_in_changes_between_members_as_percent_of_their_mean_size": null}, "HISS against r²SCAN": {"on_each_member's_sign": {"agree": 2, "disagree": 0}, "on_each_pair's_order": {"agree": 0, "disagree": 0, "too_close_to_tell": 1}, "mean_difference": 0.27, "mean_absolute_difference_as_percent_of_the_mean_size": 5.3, "mean_absolute_difference_in_changes_between_members_as_percent_of_their_mean_size": null}, "HSE06, relaxed against r²SCAN": {"on_each_member's_sign": {"agree": 2, "disagree": 0}, "on_each_pair's_order": {"agree": 0, "disagree": 0, "too_close_to_tell": 1}, "mean_difference": 0.45, "mean_absolute_difference_as_percent_of_the_mean_size": 8.9, "mean_absolute_difference_in_changes_between_members_as_percent_of_their_mean_size": null}}}, {"quantity": "the mean over sites of the energy of filling the same site's vacancy from ½F₂, from charge +2 to +1, with electrons at the conduction edge, in eV", "methods_and_checks": ["Plane-wave PAW DFT in our DFT code, in periodic amorphous cells of about 72 metal atoms that a learned potential quenched and r²SCAN relaxed. r²SCAN found the structures, and the hybrids are single points there. DD-PBE0 has 1/ε∞ of exact exchange, and HISS is a double range-separated hybrid. Each site is an O that was chosen at random, apart from its cell's others. \"HSE06, relaxed\" is no single point, but has each structure converged again in HSE06. At each charge DFT relaxed starting structures about the site. Where a first round of those gave a form of the wanted sort, with an even number of electrons, a learned potential proposed more. The lowest form of that sort was taken, which needn't be the lowest in the cell. Where hops were searched, it then settled, step by step, into any lower minimum that it reaches with its charge kept, either over less than 0.2 eV or, if that minimum is no hop away, by a way no higher than its lowest hop. The film wasn't annealed about it. At +1 it's the ion F⁻ at the chosen O's site, or within 2.5 Å of it. At −1, r²SCAN searched for a form that traps two further electrons on metals, of which one lies within 4.2 Å of that site or of the ion. Where there is none, or the level (+1/−1) lies over the conduction edge, it's a shallow donor as far as this search shows, and any such trap is at most metastable. Its starts had the ion at or beside its site, so that form and level are for an ion that has had no time to diffuse away. Parting into a neutral vacancy and a distant ion is often lower, and is estimated apart, where both were calculated. That adds the vacancy's formation energy to that of the added ion that is its cell's lowest in r²SCAN, with no interaction or barrier. Charge 0 wasn't searched, since all three traps of one electron that we tested gave it to the band in a larger cell. A formation energy has the Fermi level at the same method's conduction edge, counts F from ½F₂ and O from ½O₂ at rest, and has Kumagai and Oba's correction for a charge's images. A level (q/q′) is the Fermi level at which those charges' lowest forms tie. Unless they say otherwise, levels are counted from the same method's conduction edge in the perfect cell, with its atoms at rest, so a positive one is in the band. The valence edge is that cell's highest filled level, and a level under it means that the holes would rather be in the band. Two charges' forms may lie at different places, and what is calculated from both then includes the energy of that move. A site that has no such form, as one that traps nothing, has no value. Two sites that lead to one form count once. The methods share their sites, so they can agree on a difference that is only the sites' scatter. At 30 sites of ten such defects in three compositions, r²SCAN's search was repeated with up to twice the starts and other random shakes. Of their 55 forms, 51 kept their energy within 0.05 eV. The other four differed by 0.3 to 0.5 eV (20 to 35% of r²SCAN's mean gap), two each way, so a search can miss a lower form. The two that fell were among the five traps beside F or Cl, so the level (+1/−1) may well be too high, there by 0.15 eV. In cells four times as large, relaxed again in r²SCAN at the lower cutoff and with no new search, 55 formation energies moved by 0.13 eV, and 39 levels by 0.12 (root mean squares; both about 9% of that gap). Those of charged added O, of two holes and of two trapped electrons moved by up to 0.5. At the same structures, 16 r²SCAN levels differed in VASP by 0.04 eV, and 47 formation energies by 0.08 (root mean squares; 3 and 6% of that gap). From each method's conduction edge, 27 two-electron levels of added O, and of N, F or Cl in an O's place, lay on average 0.60 eV higher in r²SCAN than in the RPA with G₀W₀'s edge, and 0.42 higher in HSE06 (20 and 14% of G₀W₀'s gap). DD-PBE0's and HISS's differed from the RPA's by 2 and 4% of it (root mean squares). No energy or level of this defect in an amorphous film was compared with a measurement, so those and their trends with composition are unchecked. In crystals, the enthalpies of making ZnF₂ and GaF₃ from their metals' oxides and F₂, with O₂ given off, were compared with measured ones, at 298 K and with r²SCAN's harmonic modes. HSE06's were 2.5% off (0.05 eV for each F; a root mean square), within our bar of 0.2 eV, r²SCAN's and DD-PBE0's 3%, and HISS's 6%. In crystalline In₂O₃ and ZnO, r²SCAN's search found no form that traps further electrons. That agrees with measured films of In₂O₃ and (Mg,Zn)O, in which F is a shallow donor, though most of their F gives no carrier. HSE06's gap of amorphous InGaZnO₄ is 21% under measured ones, and DD-PBE0's and HISS's are 8 to 9% over."], "members": [{"member": "In:Ga:Zn = 3:1:1, cooled at 10 K/ps", "note": "Over 12 of 16 sites, with a standard error of about 0.15. Those that have it needn't be typical. Hops were searched at 16 sites, which lets a form settle lower.", "r²SCAN": -4.33, "HSE06": -4.23, "DD-PBE0": -4.6, "HISS": -4.89, "HSE06, relaxed": -4.26}, {"member": "In:Ga:Zn = 3:2:1, cooled at 10 K/ps", "note": "Over 14 of 16 sites, with a standard error of about 0.08. Hops were searched at 16 sites, which lets a form settle lower.", "r²SCAN": -4.43, "HSE06": -4.43, "DD-PBE0": -4.84, "HISS": -5.19, "HSE06, relaxed": -4.45}], "agreement": {"margin": 0.21, "all methods": {"on_each_member's_sign": {"agree": 2, "disagree": 0}, "on_each_pair's_order": {"agree": 0, "disagree": 0, "too_close_to_tell": 1}}, "HSE06 against r²SCAN": {"on_each_member's_sign": {"agree": 2, "disagree": 0}, "on_each_pair's_order": {"agree": 0, "disagree": 0, "too_close_to_tell": 1}, "mean_difference": 0.05, "mean_absolute_difference_as_percent_of_the_mean_size": 1.1, "mean_absolute_difference_in_changes_between_members_as_percent_of_their_mean_size": null}, "DD-PBE0 against r²SCAN": {"on_each_member's_sign": {"agree": 2, "disagree": 0}, "on_each_pair's_order": {"agree": 0, "disagree": 0, "too_close_to_tell": 1}, "mean_difference": -0.34, "mean_absolute_difference_as_percent_of_the_mean_size": 7.8, "mean_absolute_difference_in_changes_between_members_as_percent_of_their_mean_size": null}, "HISS against r²SCAN": {"on_each_member's_sign": {"agree": 2, "disagree": 0}, "on_each_pair's_order": {"agree": 0, "disagree": 0, "too_close_to_tell": 1}, "mean_difference": -0.66, "mean_absolute_difference_as_percent_of_the_mean_size": 15.1, "mean_absolute_difference_in_changes_between_members_as_percent_of_their_mean_size": null}, "HSE06, relaxed against r²SCAN": {"on_each_member's_sign": {"agree": 2, "disagree": 0}, "on_each_pair's_order": {"agree": 0, "disagree": 0, "too_close_to_tell": 1}, "mean_difference": 0.025, "mean_absolute_difference_as_percent_of_the_mean_size": 1.0, "mean_absolute_difference_in_changes_between_members_as_percent_of_their_mean_size": null}}}]}